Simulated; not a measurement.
{"formula": "K2USn2S6", "space_group": "C2/m", "property": "refractive index and optical absorption", "method": {"name": "r²SCAN+rVV10 by independent particles, moved to HSE06's gap, without excitons, local fields, phonons or spin–orbit coupling", "program": "dft", "known_error": "In our tests on 54 crystals with direct gaps over 1.2 eV, it missed the refractive index measured below the gap by 3% on average, while Abbe numbers were about a quarter too high, and absorption near the edge was often only half the measured."}, "notes": ["The onsets share the error of HSE06's gap. In our three tests on gaps that end in an empty f level, HSE06 without spin–orbit coupling lay 0 to 1.1 eV above the measured optical gap.", "Coordinates of k are in the reciprocal axes of the conventional cell.", "The remaining notes are on the crystal's structure and ground state.", "The ground state's two gaps alone don't show whether spin–orbit coupling has inverted the bands.", "With spin–orbit coupling a gap in r²SCAN+rVV10 is usually too narrow, unless the bands are inverted, so it needn't be nearer the real one than the gap without."], "caution": "Some of these results are doubtful; see the notes after them.", "structure": {"cell": {"a": 7.14, "b": 12.113, "c": 7.594, "beta": 109.16}, "sites": [["K", "4g", 0, 0.1767, 0], ["U", "2c", 0, 0, 0.5], ["Sn", "4h", 0, 0.331, 0.5], ["S", "4i", 0.2286, 0, 0.3033], ["S", "8j", 0.2217, 0.1549, 0.6976]], "relaxed_in": "r²SCAN+rVV10", "starting_structure": "a calculated one from the Alexandria database"}, "values": {"refractive_index_at_long_wavelengths": 2.67, "electronic_permittivity": 7.2, "refractive_index_at_589_nm": 3.59, "refractive_index_at_589_nm_by_polarisation": {"perpendicular to the ab plane": 2.37, "along a": 4.01, "along b": 4.38}, "birefringence_at_long_wavelengths": 0.648, "birefringence_at_589_nm": 2.014, "abbe_number": null, "onset_of_direct_absorption_at_1_per_μm_eV": 1.91, "onset_above_band_gap_eV": 0.49, "onset_of_direct_absorption_at_10_per_μm_eV": 2.06, "direct_absorption_at_589_nm_per_μm": 15, "efficiency_of_an_ideal_solar_cell_0.5_μm_thick_by_direct_absorption_percent": 18.6}, "ground_state": {"method": "r²SCAN+rVV10", "program": "dft", "energy_above_hull_meV_per_atom": 70, "magnetic_order": "none"}, "notes_on_the_results": {"notes": ["Every transition is moved up by 0.85 eV, which makes the least direct gap 1.49 eV, as in HSE06. The band gap in HSE06 is 1.42 eV, and without phonons nothing is absorbed between the two.", "The transition across r²SCAN+rVV10's least direct gap, at the zone-boundary point k = (0.5, 0.5, 0), is forbidden or nearly so: its Kane energy 2|p|²/m is under 0.01 eV. The first transition at that point whose mean Kane energy is 1 eV or more lies 2.76 eV higher.", "Direct absorption that is under 1 per μm, but can still matter in a thick piece, begins at the least direct gap of 1.49 eV.", "Some polarisation reaches 1 per μm at 1.88 eV, and at 2.20 eV all of them do, a spread of 0.31 eV. The first polarisation lies along a and the last perpendicular to the ab plane, 90° apart.", "Up to 8 eV, the mean ε₂, smoothed by 0.1 eV, has peaks of 7.3 at 2.4 eV, 8.1 at 4.3 eV, 11 at 5.7 eV and 7.4 at 7.2 eV.", "Light of 589 nm lies above the direct gap, so the index there is the real part of a complex one, which we haven't tested and which can change fast with the wavelength. The mean index doesn't rise from 656 nm to 486, where it is 3.28 and 2.97, so it has no Abbe number.", "The mean indices, the absorption, its onsets and the efficiency are from n and k averaged over the three principal polarisations, whose permittivities are the eigenvalues of the complex tensor. The electronic permittivity is the mean of those eigenvalues in the static limit, and so needn't be the mean index squared. At 589 nm the three polarisations have indices of 2.37, 4.01 and 4.38, and coefficients 4πk/λ of 0.71, 16 and 29 per μm. The onsets that are given for single polarisations are for linear ones, which needn't be these. Where the polarisations differ much, a real film or powder can be far from their mean, depending on its grains' size and orientation.", "Sunlight (AM1.5G) offers 32.1 mA/cm² above the band gap of 1.42 eV, of which a film 500 nm thick on a mirror, with no reflection at its front, absorbs 18.3 by direct transitions. With only the radiative loss of a perfect absorber with that gap, a film's efficiency would be 18.6%. That is as uncertain as the absorption near the edge.", "The shift exceeds the gap that it corrects, so the strength of the absorption near the edge is uncertain. With an empty 5f shell, the real absorption can begin far under HSE06's gap. UO₃'s begins about 1 eV under it (Wei et al., Chem. Sci. 16, 6744, 2025), and uranyl salts absorb from 2.5 eV (Skrodzki et al., Sci. Rep. 8, 11629, 2018), though our HSE06 gives UO₂F₂ a gap of 5.0 eV. If p, d or f levels of uranium form a band edge, spin–orbit coupling mixes them, which can brighten a weak or forbidden transition, though not one that parity forbids, and can shrink the spread between polarisations. r²SCAN+rVV10 misplaces the f levels of uranium, so the transitions from or to them are unreliable.", "Spin–orbit coupling, which is left out, narrows the least direct gap by 0.28 eV, and may move the onsets by as much.", "The remaining notes are on the crystal's structure and ground state.", "At its size, the gap in r²SCAN+rVV10 is typically 20 to 40% too narrow, by our tests, and can be under half the real one."]}, "run_times": {"this_property": ["HSE06 single point with band energies (11 atoms, 63 k-points, bands at 5 k-points): 4.0 min on 16 vCPUs (AMD EPYC).", "r²SCAN+rVV10 single point with independent-particle optics (11 atoms, 5×5×5 k-mesh, 116 bands, k·p interpolation between the k-points): 14 s on 16 vCPUs (AMD EPYC).", "r²SCAN+rVV10 single point with independent-particle optics (11 atoms, 5×5×5 k-mesh, 1 k-point for the optics, 30 empty bands): 18 s on 16 vCPUs (AMD EPYC).", "Together these used 73 vCPU-minutes."]}}